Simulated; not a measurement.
{"material": "amorphous SiO₂/largely crystalline HfO₂ with an oxide layer of 75% Te and 25% Ga", "family": "dipole layers between amorphous silica and largely crystalline hafnia", "design": {"dopant": "Ga", "codopant": "Te", "share": 75}, "added_cations_1e14_per_cm2": {"Ga": 1.81, "Te": 5.44}, "method": "Learned potentials made this structure. NEP89 quenched the two films, and PET-MAD relaxed them, and then, with every mass set to 25 u, melted the middle of the stack at 5000 K, held it at 3200 K for 4.5 ps, cooled it to 1400 K in 9 ps and then to 100 K, and relaxed it. r²SCAN at 500 eV (PAW, Γ point, dipole correction) then relaxed it for up to 12 steps, towards 0.12 eV/Å. Atoms tagged 0 stayed where the potentials put them, and those tagged 2 moved as one body. The undoped stacks' and crystalline oxides' values were calculated beforehand in the DFT code, with the same PAW files. A threshold shift is the vacuum step of a blank, which is the same stack with a layer of HfO₂, less this stack's.", "check_against_measurements": "This method missed its check: for six elements, differences between mean shifts were 0.32 V off, where 0.25 was allowed and predicting no change gives 0.44. That supports a large change's direction, and not its size. The other quantities are unchecked. No measured shift was compared for Ga. No measured shift was compared for Te.", "limits": "There is no silicon channel, gate metal or fixed charge, and the layer was put at the interface by hand. The potentials have no explicit long-range electrostatics. PET-MAD's energies favour large dipoles more than r²SCAN's do, so it probably exaggerates differences between layers. The slab's free faces can set its gap. The melt's height is fixed by an assumed volume for each oxide, which the added thickness mostly repeats.", "note": "This is one small glass. Its step scatters from glass to glass by 0.6 to 1.2 V, depending on the layer, so only the mean of many is a prediction. A state's shares are as the DFT code divides it among the atoms, and another division would give other shares.", "zero_of_the_shifts": "The blank only adds HfO₂ to HfO₂, which should shift nothing, yet its vacuum step lies 0.26 ± 0.05 V from that of the stack with no layer, for an unknown cause. So the zero of these shifts is unsure by about that much, and those from the blank were mostly more negative than the measured ones.", "threshold_shift_of_all_cells_V": {"mean": -0.64, "standard_error": 0.068, "cells": 127, "mean_from_the_stack_with_no_layer": -0.374}, "r2SCAN": {"vacuum_step_hafnia_less_silica_eV": -1.477, "slab_gap_eV": 3.475, "highest_filled_state_shares": {"O": 0.78, "Si": 0.02, "Hf": 0.01, "Te": 0.18, "Ga": 0.0}, "lowest_empty_state_shares": {"O": 0.43, "Si": 0.0, "Hf": 0.09, "Te": 0.48, "Ga": 0.0}, "threshold_shift_V": -0.378, "largest_force_left_eV_per_angstrom": 0.086, "dopants": {"Ga": {"effective_coordination_number": 3.98, "oxygen_bond_angstrom": 1.846, "share_of_its_oxygens_on_Si": 0.5, "share_of_its_oxygens_on_Hf": 0.25}, "Te": {"effective_coordination_number": 3.36, "oxygen_bond_angstrom": 1.941, "share_of_its_oxygens_on_Si": 0.35, "share_of_its_oxygens_on_Hf": 0.5}}, "Si_O_Si_bridges": 41, "oxygens_on_one_Si": 14, "O_O_bonds": 0}, "structure_from_the_learned_potentials": {"cell_angstrom": [10.5, 10.5, 30.0], "elements": "O O O O O O O O O O Si O O Si O Si O Si Si Si O O Si O Si Si O O O O O O O O O Si Si Si Si O O O O Si Si Si Si O O O O O O Si O Si Si Si O Si Si O O O Si O O O O O O O Hf O O Hf O O O Hf Hf O Hf O Hf Hf Hf Hf O Hf O O Hf O O O Hf Hf Hf O O O O O O O O O O O O Hf Hf O Hf Hf O O O Hf O O Hf O O O O O Hf O O O O O O Hf O O Hf O O O O Hf O O Te O O O O O Te O Te O O Te O Te Ga O Ga O O O Te", "tags": "00000010100110011001011100111000000101111111001101010010101110101011111111121122221111221121212211222221111222121122121111112121212212212211222211111111111111111111111", "positions_angstrom": [[5.554, 1.892, 6.431], [6.562, 4.452, 5.922], [10.26, 9.547, 7.868], [0.335, 1.472, 8.987], [4.855, 10.169, 7.795], [3.696, 0.195, 5.454], [0.402, 7.683, 12.369], [0.95, 10.071, 5.541], [2.17, 10.041, 12.583], [6.982, 8.707, 7.896], [5.445, 3.518, 6.725], [3.514, 8.04, 13.195], [3.938, 2.147, 12.347], [2.313, 3.588, 6.358], [0.058, 5.784, 8.133], [3.345, 7.498, 9.684], [1.745, 5.524, 16.234], [0.138, 5.9, 6.519], [1.889, 1.726, 8.59], [3.494, 9.248, 12.143], [4.656, 7.613, 8.7], [1.893, 7.434, 8.94], [0.0, 1.392, 17.758], [8.002, 4.114, 12.601], [2.177, 0.62, 5.914], [10.296, 10.442, 9.196], [6.016, 5.678, 13.208], [1.269, 1.771, 11.877], [7.277, 10.05, 12.436], [8.821, 9.131, 5.837], [3.919, 3.954, 6.267], [5.776, 3.847, 8.315], [0.394, 7.495, 6.169], [2.238, 0.575, 7.523], [6.264, 9.827, 5.655], [6.164, 10.424, 11.312], [7.304, 8.705, 6.282], [2.728, 2.288, 11.347], [0.542, 6.622, 9.4], [4.657, 7.094, 20.87], [8.706, 0.498, 9.466], [3.325, 8.828, 10.585], [2.16, 5.692, 12.967], [2.284, 5.362, 11.387], [7.601, 5.665, 6.365], [6.919, 4.729, 9.119], [8.086, 1.873, 10.187], [6.442, 7.575, 19.009], [7.612, 5.646, 7.987], [3.464, 6.21, 10.642], [9.173, 5.46, 5.918], [10.148, 10.445, 13.156], [2.057, 3.175, 7.906], [10.387, 9.056, 6.325], [0.393, 9.962, 10.637], [5.102, 0.3, 6.311], [7.32, 0.254, 13.929], [5.566, 8.991, 8.661], [7.899, 3.352, 9.485], [0.807, 0.245, 12.106], [8.814, 2.752, 12.937], [7.103, 7.134, 5.828], [4.763, 10.256, 12.122], [1.957, 2.213, 5.492], [7.227, 5.43, 12.127], [1.336, 4.87, 6.008], [6.067, 9.326, 10.147], [6.649, 5.396, 10.572], [2.584, 3.848, 11.064], [9.76, 7.54, 9.853], [2.883, 1.583, 9.867], [6.579, 1.367, 10.692], [0.025, 6.742, 16.513], [8.112, 9.844, 20.132], [8.986, 4.584, 19.731], [1.327, 7.282, 23.013], [8.553, 6.458, 17.605], [9.539, 8.676, 16.86], [8.326, 5.916, 24.489], [10.077, 4.617, 24.118], [4.829, 2.033, 23.016], [4.829, 5.913, 24.485], [10.185, 6.236, 20.229], [3.27, 1.096, 15.027], [1.73, 4.38, 17.998], [10.309, 9.937, 20.594], [6.575, 9.866, 24.115], [6.58, 4.62, 24.116], [9.872, 5.088, 15.514], [6.705, 0.852, 20.324], [6.575, 8.393, 22.723], [3.383, 5.254, 18.62], [1.326, 2.031, 23.017], [0.888, 7.836, 15.078], [1.326, 8.722, 24.538], [8.325, 0.664, 24.493], [2.982, 0.901, 20.253], [10.097, 2.933, 20.247], [10.075, 9.867, 24.116], [3.078, 3.142, 22.732], [10.077, 3.143, 22.73], [8.324, 8.722, 24.535], [4.83, 3.473, 24.542], [8.238, 9.765, 14.873], [2.85, 2.58, 18.956], [4.773, 1.86, 20.827], [6.4, 4.904, 18.642], [4.823, 0.664, 24.488], [10.077, 8.393, 22.726], [3.077, 8.394, 22.726], [0.88, 5.655, 10.625], [8.326, 7.281, 23.011], [3.074, 5.79, 20.506], [10.002, 0.898, 19.244], [4.826, 7.281, 23.011], [3.078, 4.617, 24.118], [1.142, 4.527, 20.213], [1.328, 5.912, 24.486], [9.993, 8.246, 19.549], [8.152, 8.523, 18.57], [4.853, 4.596, 20.622], [1.262, 1.896, 20.963], [3.093, 1.632, 16.83], [1.36, 0.651, 17.403], [8.328, 3.474, 24.543], [8.372, 2.029, 20.96], [10.074, 5.864, 22.531], [6.471, 2.148, 18.883], [8.327, 2.03, 23.018], [5.127, 9.866, 20.226], [1.326, 3.471, 24.546], [3.069, 0.615, 22.532], [0.566, 6.071, 18.334], [3.077, 5.866, 22.532], [10.072, 0.615, 22.533], [4.865, 3.323, 18.996], [4.826, 8.721, 24.539], [6.574, 0.615, 22.532], [6.358, 6.08, 20.405], [1.456, 7.024, 20.941], [1.324, 0.662, 24.49], [6.578, 5.865, 22.528], [6.58, 3.144, 22.729], [3.075, 9.868, 24.116], [5.856, 0.359, 14.52], [8.281, 6.667, 12.211], [4.98, 9.14, 18.49], [6.637, 9.831, 17.871], [7.931, 1.737, 13.815], [1.722, 9.852, 20.32], [9.409, 1.029, 16.603], [0.018, 2.986, 18.223], [0.938, 4.169, 14.78], [10.13, 3.014, 13.837], [9.309, 8.189, 11.619], [8.251, 6.889, 20.882], [4.373, 3.206, 17.002], [7.933, 4.65, 17.556], [6.905, 5.098, 15.893], [5.324, 4.852, 14.843], [4.603, 1.54, 13.91], [3.914, 0.336, 18.259], [1.827, 7.43, 13.571], [1.504, 3.024, 16.267], [5.574, 3.13, 14.322], [9.062, 2.09, 11.478], [10.034, 10.017, 15.433]]}, "structure_after_r2SCAN": {"cell_angstrom": [10.5, 10.5, 30.0], "elements": "O O O O O O O O O O Si O O Si O Si O Si Si Si O O Si O Si Si O O O O O O O O O Si Si Si Si O O O O Si Si Si Si O O O O O O Si O Si Si Si O Si Si O O O Si O O O O O O O Hf O O Hf O O O Hf Hf O Hf O Hf Hf Hf Hf O Hf O O Hf O O O Hf Hf Hf O O O O O O O O O O O O Hf Hf O Hf Hf O O O Hf O O Hf O O O O O Hf O O O O O O Hf O O Hf O O O O Hf O O Te O O O O O Te O Te O O Te O Te Ga O Ga O O O Te", "tags": "00000010100110011001011100111000000101111111001101010010101110101011111111121122221111221121212211222221111222121122121111112121212212212211222211111111111111111111111", "positions_angstrom": [[5.554, 1.892, 6.431], [6.562, 4.452, 5.922], [10.26, 9.547, 7.868], [0.335, 1.472, 8.987], [4.855, 10.169, 7.795], [3.696, 0.195, 5.454], [0.324, 7.638, 12.386], [0.95, 10.071, 5.541], [2.145, 10.038, 12.556], [6.982, 8.707, 7.896], [5.445, 3.518, 6.725], [3.535, 8.117, 13.238], [3.922, 2.147, 12.331], [2.313, 3.588, 6.358], [0.058, 5.784, 8.133], [3.343, 7.504, 9.671], [1.607, 5.714, 15.975], [0.138, 5.9, 6.519], [1.889, 1.726, 8.59], [3.498, 9.278, 12.14], [4.656, 7.613, 8.7], [1.877, 7.463, 8.949], [-0.035, 1.632, 17.577], [7.99, 4.124, 12.596], [2.177, 0.62, 5.914], [10.296, 10.442, 9.196], [5.91, 5.609, 13.151], [1.252, 1.786, 11.863], [7.257, 10.024, 12.412], [8.821, 9.131, 5.837], [3.919, 3.954, 6.267], [5.776, 3.847, 8.315], [0.394, 7.495, 6.169], [2.238, 0.575, 7.523], [6.264, 9.827, 5.655], [6.163, 10.433, 11.289], [7.304, 8.705, 6.282], [2.714, 2.305, 11.34], [0.537, 6.626, 9.398], [4.62, 7.373, 20.615], [8.707, 0.499, 9.461], [3.333, 8.819, 10.596], [2.231, 5.805, 12.937], [2.311, 5.397, 11.379], [7.601, 5.665, 6.365], [6.919, 4.729, 9.119], [8.087, 1.878, 10.17], [6.347, 7.842, 18.76], [7.612, 5.646, 7.987], [3.488, 6.196, 10.588], [9.173, 5.46, 5.918], [10.13, 10.469, 13.12], [2.057, 3.175, 7.906], [10.387, 9.056, 6.325], [0.395, 9.954, 10.625], [5.102, 0.3, 6.311], [7.303, 0.218, 13.905], [5.566, 8.991, 8.661], [7.905, 3.353, 9.471], [0.792, 0.258, 12.07], [8.756, 2.74, 12.925], [7.103, 7.134, 5.828], [4.756, 10.301, 12.102], [1.957, 2.213, 5.492], [7.161, 5.417, 12.134], [1.336, 4.87, 6.008], [6.064, 9.319, 10.146], [6.646, 5.395, 10.56], [2.564, 3.869, 11.106], [9.734, 7.513, 9.854], [2.878, 1.598, 9.866], [6.583, 1.373, 10.678], [-0.116, 6.927, 16.339], [8.147, 10.086, 20.091], [8.988, 4.849, 19.611], [1.304, 7.599, 22.756], [8.458, 6.628, 17.389], [9.528, 8.871, 16.824], [8.304, 6.234, 24.232], [10.054, 4.934, 23.861], [4.806, 2.35, 22.759], [4.806, 6.231, 24.228], [10.184, 6.497, 20.006], [3.259, 1.071, 14.938], [1.714, 4.629, 17.76], [10.318, 10.214, 20.417], [6.552, 10.183, 23.858], [6.557, 4.938, 23.859], [9.725, 5.21, 15.388], [6.693, 1.1, 20.015], [6.552, 8.71, 22.466], [3.357, 5.544, 18.352], [1.303, 2.348, 22.761], [0.79, 8.064, 14.966], [1.303, 9.039, 24.282], [8.302, 0.981, 24.236], [2.966, 1.186, 20.032], [10.05, 3.199, 20.026], [10.052, 10.185, 23.859], [3.055, 3.46, 22.475], [10.054, 3.46, 22.473], [8.301, 9.04, 24.278], [4.807, 3.79, 24.286], [8.29, 9.772, 14.806], [2.847, 2.883, 18.702], [4.778, 2.162, 20.557], [6.358, 5.154, 18.428], [4.8, 0.981, 24.231], [10.054, 8.71, 22.469], [3.054, 8.712, 22.469], [0.897, 5.674, 10.626], [8.303, 7.598, 22.754], [3.02, 6.05, 20.252], [9.943, 1.158, 19.058], [4.803, 7.599, 22.755], [3.055, 4.934, 23.861], [1.165, 4.81, 19.976], [1.305, 6.23, 24.23], [10.025, 8.517, 19.392], [8.141, 8.739, 18.565], [4.791, 4.866, 20.401], [1.255, 2.204, 20.715], [3.063, 1.85, 16.635], [1.361, 0.918, 17.311], [8.305, 3.791, 24.286], [8.314, 2.308, 20.709], [10.051, 6.182, 22.274], [6.49, 2.482, 18.637], [8.304, 2.348, 22.761], [4.99, 10.138, 20.122], [1.303, 3.788, 24.289], [3.046, 0.932, 22.275], [0.526, 6.322, 18.118], [3.054, 6.183, 22.275], [10.05, 0.932, 22.276], [4.85, 3.597, 18.78], [4.804, 9.039, 24.282], [6.551, 0.933, 22.275], [6.293, 6.34, 20.15], [1.448, 7.315, 20.7], [1.301, 0.98, 24.233], [6.556, 6.183, 22.272], [6.557, 3.461, 22.472], [3.052, 10.186, 23.86], [5.848, 0.283, 14.532], [8.209, 6.672, 12.236], [4.936, 9.421, 18.388], [6.638, 10.226, 18.038], [7.845, 1.719, 13.76], [1.731, 10.138, 20.118], [9.4, 1.219, 16.429], [-0.006, 3.242, 17.998], [0.764, 4.311, 14.594], [10.03, 2.954, 13.903], [9.255, 8.145, 11.61], [8.192, 7.239, 20.524], [4.381, 3.46, 16.722], [7.855, 4.822, 17.309], [6.78, 5.174, 15.734], [5.161, 4.758, 14.779], [4.634, 1.47, 13.842], [3.943, 0.646, 18.087], [1.821, 7.527, 13.543], [1.517, 3.226, 16.023], [5.575, 3.083, 14.229], [9.053, 2.094, 11.469], [10.073, 10.153, 15.339]]}, "run_times": ["melt and quench of 2 cells with the learned potential PET-MAD, 64 runs (167 atoms): 2,304 to 5,700 s each on 4 vCPUs (AMD EPYC, Intel Xeon).", "r²SCAN relaxation, 128 runs (167 atoms): 124 to 1,288 s each on 16 vCPUs (AMD EPYC, Intel Xeon).", "HSE06 single point, 3 runs (167 atoms): 437 to 602 s each on 16 vCPUs (AMD EPYC)."]}